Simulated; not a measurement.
{"formula": "BeSiAsP", "space_group": "Cc", "property": "quasiparticle band gap", "method": {"name": "G₀W₀ from r²SCAN, without phonons or spin–orbit coupling, but for the values that name the coupling", "program": "dft", "known_error": "In our tests on 44 semiconductors without heavy atoms, none an oxide, G₀W₀ from r²SCAN missed the measured band gap by 0.15 eV on average, and was more often too wide."}, "notes": ["Those differ slightly, which adds to the error of any difference between the runs, and can by itself fail a check.", "For the gap with spin–orbit coupling, each band edge is moved as the coupling moves it in r²SCAN.", "The DFT code gives the quasiparticle levels, and our own scripts extrapolate them in plane waves and k-points and interpolate them onto a denser mesh of k-points.", "Coordinates of k are in the reciprocal axes of the conventional cell."], "caution": "Some of these results are doubtful; see the notes after them.", "values": {"band_gap_eV": 1.98, "gap_type": "direct, or nearly so", "valence_top_at": "Γ", "conduction_bottom_at": "Γ", "least_direct_gap_eV": 1.98, "numerical_error_eV": 0.06, "quasiparticle_weight_at_valence_top": 0.79, "quasiparticle_weight_at_conduction_bottom": 0.8, "gap_between_the_same_states_in_r²SCAN_eV": 1.35, "gap_between_the_same_states_with_bare_exchange_eV": 6.6, "band_gap_with_spin_orbit_eV": 1.93, "least_direct_gap_with_spin_orbit_eV": 1.93}, "structure": {"cell": {"a": 7.39, "b": 7.39, "c": 6.372, "beta": 125.22}, "sites": [["Be", "4a", 0, 0.133, 0], ["Si", "4a", 0.0134, 0.3807, 0.4999], ["As", "4a", 0.1241, 0.1164, 0.7501], ["P", "4a", 0.1392, 0.3685, 0.2499]], "relaxed_in": "r²SCAN", "starting_structure": "a calculated one from the Open Quantum Materials Database"}, "ground_state": {"method": "r²SCAN", "program": "dft", "energy_above_hull_meV_per_atom": 4, "band_gap_eV": 1.35, "magnetic_order": "none"}, "notes_on_the_results": {"notes": ["Other k-points, in another valley or along a flat band, lie so near an edge in energy that whether the gap is direct is too close to tell. Taken at face value, the conduction band is 0.02 eV higher at the zone-boundary point k = (0, 0, 0.5) than at Γ.", "On 100 k-points, with the screening and the empty bands cut off at 100 eV, G₀W₀'s gap is an unconverged 1.77 eV. Extrapolating the mesh, from 32 and 100 points, changes that by +0.01 eV. Extrapolating the basis, by runs with harder PAW files and cutoffs of up to 260 eV on a coarser mesh, and by a remainder that is fitted to higher cutoffs in small cells, changes it by +0.21 eV. The numerical error is about ±0.06 eV, mostly from the basis."]}, "run_times": {"this_property": ["G₀W₀@r²SCAN quasiparticle energies with their ground state, 2 runs (8 atoms, 349 bands, 100 eV screening cutoff): 15 s (8 k-points) and 33 s (32 k-points) on 4 vCPUs (AMD EPYC).", "G₀W₀@r²SCAN quasiparticle energies with their ground state (8 atoms, 100 k-points, 349 bands, 100 eV screening cutoff): 49 s on 16 vCPUs (AMD EPYC).", "G₀W₀@r²SCAN quasiparticle energies with their ground state, 2 runs (8 atoms, 8 k-points): 70 s (375 bands, 105 eV screening cutoff) and 3.3 min (712 bands, 165 eV screening cutoff) on 4 vCPUs (AMD EPYC).", "G₀W₀@r²SCAN quasiparticle energies with their ground state (8 atoms, 8 k-points, 1,381 bands, 260 eV screening cutoff): 5.3 min on 16 vCPUs (AMD EPYC).", "r²SCAN single point with band energies, 2 runs (8 atoms, 75 k-points): 8 s (bands at 1 k-point) and 11 s (bands at 37 k-points) on 4 vCPUs (AMD EPYC).", "r²SCAN+SOC single point with band energies (8 atoms, 75 k-points, with a search for the band edges over many further k-points): 14 s on 16 vCPUs (AMD EPYC).", "Together these used 2.1 vCPU-hours."]}}